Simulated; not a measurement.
{"formula": "LiScGeO4", "space_group": "Pnma", "property": "electronic permittivity and Born charges", "method": {"name": "HSE06 perturbation theory, with the ions held, on the structure from r²SCAN", "program": "dft", "known_error": "In our tests of HSE06 on 19 crystals without moments, the electronic permittivity was typically 2% from the measured one, and at worst 35% too low."}, "notes": ["The indices and the reflectance, at normal incidence, hold well below the gap and above the vibrations, and the polarisability is by Clausius and Mossotti's relation. A single permittivity is a mean over directions, and the single index and the reflectance follow from the mean electronic permittivity. The principal indices are listed lowest first, and the birefringence is their spread.", "Tensors have x along a and y in the plane of a and b, and a Born tensor is that of the atom at its site's listed position, with a row for each direction of the field. An element's sites are numbered in the structure's order.", "The structure's stability wasn't tested in HSE06.", "The remaining notes are on the crystal's structure and ground state.", "The gap in r²SCAN is typically 20 to 30% too narrow, by our tests."], "values": {"electronic_permittivity": 3.29, "refractive_index": 1.81, "principal_refractive_indices": [1.804, 1.804, 1.833], "birefringence": 0.029, "reflectance_below_the_gap": 0.084, "electronic_polarisability_Å3_per_formula_unit": 8.18, "electronic_permittivity_tensor": [[3.36, 0, 0], [0, 3.25, 0], [0, 0, 3.25]], "born_charges_e": [{"site": "Li", "mean": 1.14, "tensor": [[1.07, -0.2, 0.03], [-0.12, 1.07, 0.08], [0.05, 0.05, 1.29]]}, {"site": "Sc", "mean": 3.8, "tensor": [[4.04, 0, 0.1], [0, 3.94, 0], [0.03, 0, 3.43]]}, {"site": "Ge", "mean": 3.19, "tensor": [[3.37, 0, 0.18], [0, 3.14, 0], [-0.17, 0, 3.06]]}, {"site": "O1", "mean": -2.0, "tensor": [[-2.98, 0, -0.18], [0, -1.48, 0], [-0.23, 0, -1.54]]}, {"site": "O2", "mean": -1.92, "tensor": [[-1.95, 0, -0.43], [0, -1.42, 0], [-0.5, 0, -2.41]]}, {"site": "O3", "mean": -2.11, "tensor": [[-1.78, 0.25, -0.27], [0.38, -2.63, -0.44], [-0.3, -0.4, -1.92]]}]}, "structure": {"cell": {"a": 10.653, "b": 5.992, "c": 4.963}, "sites": [["Li", "4a", 0, 0, 0], ["Sc", "4c", 0.2285, 0.25, 0.4966], ["Ge", "4c", 0.4105, 0.25, 0.052], ["O", "4c", 0.0585, 0.25, 0.2982], ["O", "4c", 0.4037, 0.25, 0.7047], ["O", "8d", 0.1723, 0.5296, 0.7155]], "relaxed_in": "r²SCAN", "starting_structure": "a calculated one from the Materials Project"}, "ground_state": {"method": "r²SCAN", "program": "dft", "energy_above_hull_meV_per_atom": 5, "magnetic_order": "none"}, "run_times": {"this_property": ["HSE06 single point (28 atoms, 8 k-points): 13 s on 16 vCPUs (Intel Xeon).", "HSE06 DFPT permittivity and Born charges with their ground state (28 atoms, 8 k-points, further k-points of its own for the field's response): 2.0 min on 16 vCPUs (Intel Xeon).", "Together these used 36 vCPU-minutes."]}}